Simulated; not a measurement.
{"step": "TaCl* + H* → Ta* + HCl*", "face": "TaSi₂(10-12)", "about": "Part of a network of reactions for the thermal atomic layer deposition of TaSi2 on itself. The slab was cut from the crystal at rev-vdW-DF2's lattice (a = 4.800, c = 6.586 Å), and is 7.6 Å thick, with its lowest 52% of atoms held and Si outermost. In rev-vdW-DF2 it had the lowest surface energy of 24 endings of 6 low-index faces that aren't polar, each in its smallest cell, at chemical potentials midway between those of the film's equilibria with its two neighbouring solids. In rev-vdW-DF2's tests of this slab with Cl, CO and an adatom, a finer k-mesh than the energies' moved an energy of adsorption by up to 0.009 eV (0.6%), a wider cell (where the site was the same) by 0.01 eV (0.7%), and more held layers by 0.06 eV (3.8%), where the percentages are of those energies' mean size.", "method": "Plane-wave PAW DFT in our DFT code. rev-vdW-DF2 made the structures and vibrations, from starts that learned potentials proposed, and r²SCAN+rVV10, optB88-vdW and RPBE are single points on those structures. optB88-vdW is close kin to rev-vdW-DF2, so their agreement shows little, and RPBE has no dispersion, so it binds large fragments too weakly. A star marks what is adsorbed. Each fragment is alone in its cell on a clean face, where a film that grows is crowded and rough. Energies are electronic, with no zero-point energy unless they say so. The slab is Ta27Si60, with its lowest 45 atoms held, in a cell of 1.53 nm² by 25 Å, with a dipole correction. Its k-mesh is 2×2 shifted for structures and 3×3 shifted for energies, which are extrapolated from a Gaussian smearing of 0.2 eV. Each energy had a search for lower electronic states. rev-vdW-DF2's also tested for a magnet, and the other methods have spin only where it found one. Wavenumbers are with the slab held still, so by the reduced mass the stretch of a bond to one of its atoms is too low, by up to about half where that atom is much the lighter. Reactants and products are each at their lowest found, and apart, from runs that aren't among those timed here. Atoms count as bonded within 1.22 times the sum of their covalent radii plus 0.1 Å, and hollows of different stacking aren't told apart.", "search": "The learned potential PET-MAD began 18 scans and 40 guesses with the bonds half made, and refined the lowest, which it also tried at 24 other places. Another learned potential climbed from 32 copies of the lowest tops. DFT tried 3 of the lowest paths, and a lower one may exist. Moves between sites and conformers are taken to be faster than the step. One calculator jumped between all these structures, which is the likely cause of any warning on its trajectory's energy.", "known_errors": ["Against 15 barriers of small molecules on Ru, Rh, Ir and NiAl, derived from measurements (three are those of functionals that match molecular beams, one of them RPBE), the mean absolute error was 0.41 eV (46% of the mean size) in rev-vdW-DF2, 0.50 (55%) in r²SCAN+rVV10, 0.35 (39%) in optB88-vdW and 0.16 (18%) in RPBE. On average rev-vdW-DF2 put the 7 from the gas 0.56 eV (77%) too low, the 5 splittings on the surface 0.29 eV (31%) too low and the 3 recombinations 0.28 eV (22%) too high. In rev-vdW-DF2, 29 differences between them of over 0.2 eV (0.87 on average) were 58% off, and 86% had the right sign. So rev-vdW-DF2 missed our pass mark (0.2 eV and 25%, with differences under 50% off and 85% right in sign). RPBE met it. Trends between faces are barely tested. No measured case had a halogen, a precursor or a large ligand, or was on Mo or a silicide.", "In all 26 whole reactions that were checked against tabulated enthalpies (of metal halides, carbonyls and RuO₄), all four methods put the way from the gaseous precursor to the film too far uphill, by a mean 1.6 to 1.9 eV a molecule (47% to 57% of the mean size). Their spread doesn't show this error, and how it's shared among the steps is unknown.", "A random 162 steps were searched again on PET-MAD alone, about three times as hard and from another seed. In rev-vdW-DF2 its top was over 0.1 eV lower (about 14% of a typical barrier) in 24, and that much higher in 11. Only 10 of the lower ones were converged saddles that lead to the products, and those were at most 0.5 eV lower.", "As a test of the program alone, VASP made r²SCAN+rVV10 single points on the same structures for 1099 steps of smaller fragments without spin. Its barriers differed from our DFT code's by a mean 0.004 eV (0.6% of their mean size), and by at most 0.03."], "outcome": "The top is a saddle that was converged on DFT's forces, with a negative curvature along its mode. DFT relaxations from its two sides gave the structures before and after it. Those could stop at 0.05 eV/Å, so either may be a shelf and no true minimum.", "top_above_the_reactants_eV": {"rev-vdW-DF2": 3.01, "r²SCAN+rVV10": 3.3, "optB88-vdW": 3.04, "RPBE": 3.01, "range": "0.29 eV, 9% of their mean size (0.29 eV without RPBE)"}, "reaction_energy_eV": {"rev-vdW-DF2": 2.71, "r²SCAN+rVV10": 2.98, "optB88-vdW": 2.7, "RPBE": 2.6, "range": "0.38 eV, 14% of their mean size (0.28 eV without RPBE)", "signs": "agree"}, "rates": {"about": "By transition-state theory, at kT/h over the highest in free energy of the top and the two sides, with no tunnelling, diffusion or count of equivalent paths. Where two fragments meet, a constant is per site, and is to be multiplied by both coverages. The adsorbate's atoms vibrate harmonically on a rigid slab, with imaginary modes and those under 50 cm⁻¹ raised to that, which understates the entropy of what is loosely bound.", "°C": [200, 300, 400], "forward": {"rev-vdW-DF2_zero_point_change_to_the_top_eV": -0.1, "rev-vdW-DF2_prefactor_over_the_top_at_300_°C_per_s": "6.4e+12", "log10_rate_constant_per_s": {"rev-vdW-DF2": [-18.3, -12.8, -9.0], "r²SCAN+rVV10": [-21.4, -15.3, -11.1], "optB88-vdW": [-18.6, -13.0, -9.1], "RPBE": [-18.3, -12.8, -9.0], "range": [3.1, 2.5, 2.1], "range_without_RPBE": [3.1, 2.5, 2.1]}}, "backward": {"rev-vdW-DF2_zero_point_change_to_the_top_eV": -0.09, "rev-vdW-DF2_prefactor_over_the_top_at_300_°C_per_s": "5.0e+11", "log10_rate_constant_per_s": {"rev-vdW-DF2": [9.4, 9.8, 10.1], "r²SCAN+rVV10": [9.3, 9.7, 10.0], "optB88-vdW": [9.1, 9.6, 9.9], "RPBE": [8.3, 8.9, 9.3], "range": [1.1, 0.9, 0.8], "range_without_RPBE": [0.3, 0.2, 0.2]}}}, "in_rev-vdW-DF2": {"apart": {"TaCl*": "Ta to 5 Si and 2 Ta", "H*": "H to 1 Si and 1 Ta", "Ta*": "Ta to 5 Si and 2 Ta", "HCl*": "no bond to the slab"}, "along_the_path": {"before": {"eV_against_the_top_on_the_structures_mesh": -2.51, "parting_Ta1–Cl2_Å": 2.3, "forming_Cl2–H3_Å": 5.61, "bonded": "Ta to 5 Si and 2 Ta; H to 1 Si"}, "top": {"eV_against_the_top_on_the_structures_mesh": 0.0, "parting_Ta1–Cl2_Å": 4.3, "forming_Cl2–H3_Å": 1.51, "bonded": "Ta to 5 Si and 2 Ta; Cl to 1 Si; H to 1 Si"}, "after": {"eV_against_the_top_on_the_structures_mesh": -0.27, "parting_Ta1–Cl2_Å": 5.51, "forming_Cl2–H3_Å": 1.31, "bonded": "Ta to 5 Si and 2 Ta"}}, "at_the_top": {"bonds_to_the_slab_Å": {"Ta1–Si(s)": [2.44, 2.52, 2.61, 2.64, 2.66], "Ta1–Ta(s)": [2.96, 3.16], "Cl2–Si(s)": [2.67], "H3–Si(s)": [1.86]}, "own_bonds_Å": {"Cl2–H3": 1.51}, "bader_charge_e": 0.32, "bader_charges_e": {"Ta1": 0.61, "Cl2": -0.43, "H3": 0.14}, "work_function_eV": {"clean": 4.94, "with_it": 4.77}, "d_band_centre_of_the_bonded_atoms_when_clean_eV": 0.62, "largest_move_of_a_slab_atom_Å": 0.52, "wavenumbers_cm-1": "582i 41 97 115 140 160 286 515 802", "structure_Å": "Ta1 0.00 0.00 0.75; Cl2 -0.95 -3.88 2.33; H3 -1.43 -4.69 1.15; Si(s) -0.25 -0.03 -1.68; Ta(s) -2.63 -0.94 -0.73; Ta(s) 0.51 2.50 -0.76; Si(s) 1.64 -1.51 -0.65; Si(s) -0.66 -2.49 0.07; Si(s) 2.36 0.83 0.01; Si(s) -1.93 1.49 0.15; Si(s) -1.59 -5.14 -0.65"}}, "run_times": ["a search for a fragment's poses with the learned potential PET-MAD (89 atoms): 230 s on 16 vCPUs (AMD EPYC).", "a search for a step's saddles with the learned potential PET-MAD (90 atoms): 2,687 s on 16 vCPUs (AMD EPYC).", "rev-vdW-DF2 search for a saddle and its ends in our DFT code, with the learned potential PET-MAD choosing the steps (90 atoms): 1,931 s on 16 vCPUs (AMD EPYC).", "rev-vdW-DF2 relaxation of a slab in our DFT code (87 atoms): 36 s on 16 vCPUs (AMD EPYC).", "rev-vdW-DF2 single point on a slab in our DFT code, with a search for lower electronic states, 3 runs (87 to 90 atoms): 24 to 493 s each on 16 vCPUs (AMD EPYC).", "r²SCAN+rVV10 single point on a slab in our DFT code, with a search for lower electronic states, 2 runs (87 to 90 atoms): 135 to 347 s each on 16 vCPUs (AMD EPYC).", "optB88-vdW single point on a slab in our DFT code, with a search for lower electronic states, 2 runs (87 to 90 atoms): 43 to 106 s each on 16 vCPUs (AMD EPYC).", "RPBE single point on a slab in our DFT code, with a search for lower electronic states, 2 runs (87 to 90 atoms): 48 to 79 s each on 16 vCPUs (AMD EPYC).", "searches for saddles and their ends with a learned potential, and not DFT (90 atoms): 22 s on one shared H100.", "rev-vdW-DF2 force constants of an adsorbate by finite differences in our DFT code (90 atoms): 478 s on 16 vCPUs (AMD EPYC)."]}